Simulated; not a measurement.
{"formula": "C5H9NO", "space_group": "P2_1/c", "property": "electric field gradients and quadrupole couplings", "method": {"name": "r²SCAN+rVV10", "program": "dft", "known_error": "In our tests on 74 crystals, 83 quadrupole couplings of various elements lay typically 10% from the measured ones, and within 25% four times in five, though small ones can be far off."}, "notes": ["The gradients are for atoms at rest. Vzz is the tensor's principal value of largest size. A coupling is the size of eQVzz/h, for the isotope's tabulated quadrupole moment Q (Stone, IAEA, INDC(NDS)-0833, 2021). A site's number counts its element's sites in the structure's order.", "Our tests had no ²H, and no ¹⁴N in a molecule. Where water or a CH₃, NH₃ or NH₄ group turns, a measured coupling is an average, and can be far smaller.", "The remaining notes are on the crystal's structure and ground state.", "In a crystal of molecules, the gap in r²SCAN+rVV10 was typically 35 to 45% narrower than by G₀W₀ in our tests."], "caution": "Some of these results are doubtful; see the notes after them.", "structure": {"cell": {"a": 6.152, "b": 11.914, "c": 7.102, "beta": 111.25}, "sites": [["C", "4e", 0.0054, 0.2132, 0.1316], ["C", "4e", 0.0452, 0.6624, 0.8729], ["C", "4e", 0.1788, 0.1047, 0.631], ["C", "4e", 0.3424, 0.0904, 0.1769], ["C", "4e", 0.3663, 0.1971, 0.6929], ["H", "4e", 0.0924, 0.6414, 0.7427], ["H", "4e", 0.1544, 0.0741, 0.4801], ["H", "4e", 0.1952, 0.6432, 1.0091], ["H", "4e", 0.2247, 0.0334, 0.7339], ["H", "4e", 0.2139, 0.0284, 0.0922], ["H", "4e", 0.4186, 0.0633, 0.3352], ["H", "4e", 0.4841, 0.1905, 0.8509], ["H", "4e", 0.4829, 0.0953, 0.1178], ["H", "4e", 0.4758, 0.1969, 0.6013], ["O", "4e", 0.1356, 0.6365, 0.3875], ["N", "4e", 0.2327, 0.1991, 0.159]], "relaxed_in": "r²SCAN+rVV10", "starting_structure": "a measured one from the Crystallography Open Database"}, "values": {"sites": {"C1": {"Vzz_1e21_V_per_m2": 3.46, "asymmetry": 0.53}, "C2": {"Vzz_1e21_V_per_m2": 0.63, "asymmetry": 0.73}, "C3": {"Vzz_1e21_V_per_m2": 1.14, "asymmetry": 0.94}, "C4": {"Vzz_1e21_V_per_m2": 3.14, "asymmetry": 0.33}, "C5": {"Vzz_1e21_V_per_m2": 2.97, "asymmetry": 0.2}, "H1": {"Vzz_1e21_V_per_m2": 2.72, "asymmetry": 0.01, "isotope": "2H", "quadrupole_coupling_size_MHz": 0.188, "highest_NQR_line_MHz": 0.141}, "H2": {"Vzz_1e21_V_per_m2": 2.76, "asymmetry": 0.03, "isotope": "2H", "quadrupole_coupling_size_MHz": 0.191, "highest_NQR_line_MHz": 0.145}, "H3": {"Vzz_1e21_V_per_m2": 2.78, "asymmetry": 0.02, "isotope": "2H", "quadrupole_coupling_size_MHz": 0.192, "highest_NQR_line_MHz": 0.145}, "H4": {"Vzz_1e21_V_per_m2": 2.75, "asymmetry": 0.01, "isotope": "2H", "quadrupole_coupling_size_MHz": 0.19, "highest_NQR_line_MHz": 0.143}, "H5": {"Vzz_1e21_V_per_m2": 2.67, "asymmetry": 0.07, "isotope": "2H", "quadrupole_coupling_size_MHz": 0.185, "highest_NQR_line_MHz": 0.142}, "H6": {"Vzz_1e21_V_per_m2": 2.71, "asymmetry": 0.07, "isotope": "2H", "quadrupole_coupling_size_MHz": 0.187, "highest_NQR_line_MHz": 0.144}, "H7": {"Vzz_1e21_V_per_m2": 2.59, "asymmetry": 0.05, "isotope": "2H", "quadrupole_coupling_size_MHz": 0.179, "highest_NQR_line_MHz": 0.137}, "H8": {"Vzz_1e21_V_per_m2": 2.66, "asymmetry": 0.08, "isotope": "2H", "quadrupole_coupling_size_MHz": 0.184, "highest_NQR_line_MHz": 0.142}, "H9": {"Vzz_1e21_V_per_m2": 2.71, "asymmetry": 0.06, "isotope": "2H", "quadrupole_coupling_size_MHz": 0.187, "highest_NQR_line_MHz": 0.143}, "O": {"Vzz_1e21_V_per_m2": -13.8, "asymmetry": 0.38, "isotope": "17O", "quadrupole_coupling_size_MHz": 8.55, "highest_NQR_line_MHz": 2.5}, "N": {"Vzz_1e21_V_per_m2": -8.07, "asymmetry": 0.13, "Vzz_axis": "at 87° to its shortest bond (to C)", "isotope": "14N", "quadrupole_coupling_size_MHz": 3.99, "highest_NQR_line_MHz": 3.12}}}, "ground_state": {"method": "r²SCAN+rVV10", "program": "dft", "energy_above_hull_meV_per_atom": 107, "magnetic_order": "none"}, "notes_on_the_results": {"notes": ["Among the atoms of N, Vzz lies along 2 different directions.", "By Löwdin's projections, N's p orbital along the axis of Vzz holds 1.57 electrons, and the two across it 1.18 each on average. These counts move charge from anions to cations, so they compare only between sites with like neighbours, and to about 0.03 electron. In our tests such counts followed large changes of a gradient, but not always those of about 10%.", "Where the asymmetry is near 1, Vzz's sign and axis say little.", "The remaining notes are on the crystal's structure and ground state.", "Its volume ends 8% smaller than in the measured structure from which it began. The calculation leaves out thermal and zero-point expansion."]}, "run_times": {"this_property": ["r²SCAN+rVV10 single point with electric field gradients (64 atoms, 90 k-points): 22 s on 16 vCPUs (Intel Xeon).", "r²SCAN+rVV10 single point (64 atoms, 90 k-points): 58 s on 16 vCPUs (Intel Xeon).", "Together these used 21 vCPU-minutes."]}}